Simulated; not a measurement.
{"formula": "CsAg2MoBr8", "space_group": "P-1", "property": "band gap", "method": {"name": "HSE06, without phonons or spin–orbit coupling", "program": "dft", "known_error": "In our one test on a magnet of a 4d or 5d metal HSE06's gap was about 2 eV wider than the measured one, and in 44 magnetic insulators of 3d metals it missed by 0.7 eV on average."}, "notes": ["The least direct gap is taken within one spin.", "An atomic sphere holds only a third to three quarters of a 4d or 5d ion's spin.", "Coordinates of k are in the reciprocal axes of the conventional cell.", "The remaining notes are on the crystal's structure and ground state.", "r²SCAN+U+rVV10 can choose the wrong magnetic order, or give one to a crystal that really has none."], "caution": "The crystal's structure or ground state is in some doubt; see the notes after the results.", "values": {"band_gap_eV": 0.35, "gap_type": "indirect", "valence_top_at": "zone-boundary point k = (0.5, 0.5, 0.5)", "conduction_bottom_at": "zone-boundary point k = (0, 0.5, 0.5)", "least_direct_gap_eV": 0.44, "least_direct_gap_at": "zone-boundary point k = (0.5, −0.5, 0)", "sizes_of_the_largest_moments_within_atomic_spheres_μB": {"Mo": 2.17, "Ag": 0.32, "Br": 0.13}}, "structure": {"cell": {"a": 6.582, "b": 6.869, "c": 8.974, "alpha": 73.71, "beta": 81.04, "gamma": 88.28}, "sites": [["Cs", "1a", 0, 0, 0], ["Ag", "2i", 0.5715, 0.5063, 0.7821], ["Mo", "1g", 0, 0.5, 0.5], ["Br", "2i", 0.1185, 0.5266, 0.7603], ["Br", "2i", 0.2737, 0.777, 0.338], ["Br", "2i", 0.2729, 0.2214, 0.4747], ["Br", "2i", 0.4887, 0.2318, 0.0555]], "relaxed_in": "r²SCAN+U+rVV10 (U = 2.7 eV on Mo)", "starting_structure": "a calculated one from the Alexandria database"}, "ground_state": {"method": "r²SCAN+U+rVV10", "program": "dft", "energy_above_hull_meV_per_atom": 62, "band_gap_eV": 0.13, "magnetic_order": "ferromagnetic"}, "notes_on_the_results": {"notes": ["Both edges belong to the majority spin.", "The remaining notes are on the crystal's structure and ground state.", "The crystal's relaxation moved far from the starting structure.", "The gap in r²SCAN+U+rVV10 may be too narrow, but a U on Mo or W can also open a gap in a crystal that is really a metal."]}, "run_times": {"this_property": ["HSE06 single point with band energies, 3 runs (12 atoms, 24 k-points, spin-polarised): from 85 s (bands at 4 k-points) to 2.4 min (bands at 7 k-points) on 16 vCPUs (Intel Xeon), summing to 6.1 min.", "PBEsol+U single point, 6 runs (12 atoms, 8 k-points, spin-polarised): 15 to 22 s each on 4 vCPUs (Intel Xeon), summing to 1.9 min.", "PBEsol+U search for the lowest filling of the orbitals (12 atoms, 8 k-points, spin-polarised, light settings): 65 s on 4 vCPUs (Intel Xeon).", "Together these used 1.8 vCPU-hours."]}}